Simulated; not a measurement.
{"formula": "Ca2Pt2Ga3Sn", "space_group": "Cm", "property": "orbital make-up of the electronic states", "method": {"name": "r²SCAN, with Löwdin's projections of the states", "program": "our DFT code", "known_error": "In our tests on 61 crystals, our DFT code and VASP agreed within 0.05 eV on a centre and 1 point on a share nine times in ten, but another choice of orbitals often changes a share by 10 to 60% of itself, and typically moves a centre by 0.1 eV, or by 0.3 for an early metal's d and 0.7 for a metal's p."}, "notes": ["Our DFT code projects the states on free atoms' orbitals, made orthogonal by Löwdin's method, and our own script averages over energy, so counts and shares are approximate.", "A shell's centre is the mean energy of the middle 80% of its filled states, over all its element's atoms, and its marks are the means around their 10% and 90% points. Its count includes its share of the bonds, so a formally empty shell has one too.", "Energies are from the Fermi level, and states are counted down to −12 eV, or −17 for Ga 4s, Ga 4p, Sn 5s and Sn 5p. A shell may have gaps between its marks, so its centre is a mean and needn't be a level. Weight in a distant band can pull a mark far out, and the centre too.", "Densities of states are of both spins, and are converged to about 5%, except beside narrow peaks and in dips. Those at the Fermi level are averaged over about 0.1 eV, so beside a steep edge they take in its tail.", "The rest of the states lies in shells that aren't named, such as most elements' outer s, or in no orbital, as between the atoms. Most metals' empty p shells aren't projected on, so their neighbours' counts and shares take in part of that weight.", "The empty d shell of Ca is projected on for the shares, and not for the counts.", "The d shell of Ca is wide enough to take in part of the neighbours' states, so its weight at the Fermi level can be too high.", "These states are calculated without spin–orbit coupling, which would split Pt 5d and Sn 5p."], "structure": {"cell": {"a": 10.451, "b": 4.306, "c": 7.087, "beta": 90.29}, "sites": [["Ca", "2a", 0, 0, 0], ["Ca", "2a", 0.145, 0, 0.5268], ["Pt", "2a", 0.2779, 0, 0.0144], ["Pt", "2a", 0.8579, 0, 0.531], ["Ga", "2a", 0.4244, 0, 0.7192], ["Ga", "2a", 0.7131, 0, 0.8275], ["Ga", "2a", 0.7211, 0, 0.2159], ["Sn", "2a", 0.4371, 0, 0.319]], "relaxed_in": "r²SCAN", "starting_structure": "a calculated one from the Open Quantum Materials Database"}, "values": {"filled_shells": {"Pt 5d": {"electrons_per_atom": 9.1, "centre_eV": -3.67, "lower_mark_eV": -5.2, "upper_mark_eV": -2.1}, "Ga 4s": {"electrons_per_atom": 1.3, "centre_eV": -6.43, "lower_mark_eV": -9.2, "upper_mark_eV": -1.8}, "Ga 4p": {"electrons_per_atom": 2.4, "centre_eV": -3.07, "lower_mark_eV": -7.3, "upper_mark_eV": -0.5}, "Sn 5s": {"electrons_per_atom": 1.4, "centre_eV": -7.65, "lower_mark_eV": -9.9, "upper_mark_eV": -2.3}, "Sn 5p": {"electrons_per_atom": 3.0, "centre_eV": -3.19, "lower_mark_eV": -6.9, "upper_mark_eV": -0.6}}, "states_at_the_fermi_level_per_eV_per_atom": 0.33, "mean_states_per_eV_per_atom_in_ranges_from_the_fermi_level": {"−1.5 to 0 eV": 0.45, "−0.3 to 0 eV": 0.38, "0 to 0.3 eV": 0.33, "0 to 1.5 eV": 0.28}, "shares_at_the_fermi_level_percent": {"Ga 4p": 37, "Ca 3d": 22, "Pt 5d": 14, "Sn 5p": 12, "Ga 4s": 6, "Sn 5s": 1, "the rest": 9}, "states_at_the_fermi_level_per_eV_per_atom_of_its_element": {"Ca 3d": 0.28, "Pt 5d": 0.18, "Ga 4s": 0.048, "Ga 4p": 0.32, "Sn 5s": 0.037, "Sn 5p": 0.32}}, "ground_state": {"method": "r²SCAN", "program": "our DFT code", "energy_above_hull_meV_per_atom": 8, "magnetic_order": "none"}, "notes_on_the_results": {"notes": ["Within 1.5 eV of the Fermi level the density of states, per eV and atom and averaged over about 0.1 eV, is highest (0.57) at −1.15 eV. Within 1.5 eV of the Fermi level it is lowest (0.25) at +0.50 eV."]}, "run_times": {"this_property": ["Our DFT code, r²SCAN single point with density of states, 2 runs (8 atoms, 405 k-points, 2,890-point k-mesh for the density of states): 84 s to 1.9 min each on 16 vCPUs (AMD EPYC).", "Of these, the runs added for the analysis of the shells (methods run: r²SCAN) used 22 vCPU-minutes.", "Of these, the runs added for the analysis of the Fermi level (methods run: r²SCAN) used 31 vCPU-minutes.", "A calculation may also rest on runs that weren't added for it."]}}